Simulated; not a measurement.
{"formula": "SrCd2F6", "space_group": "P-31m", "property": "relaxed structure and formation energy", "method": {"name": "r²SCAN", "program": "dft", "known_error": "On oxides and halides in our tests, it missed measured formation enthalpies by 0.07 eV per atom and volumes by 1% on average. Its competing phases and elements may have used any of our builds. Put on one zero, their energies agreed within 0.13 meV per atom in nine of ten, but about one magnetic run in fifty ended in another state."}, "notes": ["A learned potential took the relaxation's first steps, and DFT finished it. No distortion of lower symmetry was looked for, except any that an order of spins or orbitals brings, so the crystal may be unstable against one.", "The hull is built from a list of measured and predicted phases of these elements, in the same method. Most of those were relaxed by a learned potential and then loosely by DFT, which in a few left the potential's cell as it was.", "The formation energy is relative to fcc Sr (ferromagnetic in r²SCAN, unlike the real metal; the moments lower that metal by about 8 meV per Sr atom), hcp Cd and F₂ molecules.", "Our list of phases has no other structure of this formula, so none was compared.", "The gap of a halide in r²SCAN is typically 25 to 35% too narrow, by our tests."], "values": {"formation_energy_eV_per_atom": -3.0, "energy_above_hull_meV_per_atom": 77, "cohesive_energy_eV_per_atom": 4.02, "band_gap_eV": 4.76, "gap_is_direct": false, "least_direct_gap_eV": 5.05, "density_g_per_cm3": 4.74, "volume_Å3_per_atom": 16.6, "magnetic_order": "none", "dimensions_of_bonding": 3, "is_polar": false, "nearest_neighbours_Å": {"Cd–F": 2.23, "Sr–F": 2.44}, "neighbours": {"Sr": "6 F at 2.44 Å [SrF₆ octahedron]", "Cd": "6 F at 2.23 Å [CdF₆ octahedron, angles 82 to 95°]", "F": "2 Cd at 2.23 Å and 1 Sr at 2.44 Å"}, "shortest_distances_of_other_pairs_Å": {"Cd–Cd": 3.36}, "lowest_mixture_of_other_formulas": [{"formula": "CdF2", "space_group": "Fm-3m", "share_of_atoms": 0.667, "formation_energy_eV_per_atom": -2.495, "structure_is_from": "the Materials Project"}, {"formula": "SrF2", "space_group": "Fm-3m", "share_of_atoms": 0.333, "formation_energy_eV_per_atom": -4.24, "structure_is_from": "the Materials Project"}], "energy_above_that_mixture_meV_per_atom": 77}, "structure": {"cell": {"a": 5.825, "c": 5.083}, "sites": [["Sr", "1a", 0, 0, 0], ["Cd", "2d", "1/3", "2/3", 0.5], ["F", "6k", 0.345, 0, 0.2718]], "relaxed_in": "r²SCAN", "before_relaxation": {"source": "a calculated one from the Alexandria database", "space_group": "P-31m", "cell": {"a": 5.906, "c": 5.171}, "sites": [["Sr", "1a", 0, 0, 0], ["Cd", "2d", "1/3", "2/3", 0.5], ["F", "6k", 0.3434, 0, 0.2717]]}}, "notes_on_the_results": {"notes": ["Through its 6 F, Sr shares corners with 12 Cd. Through its 6 F, Cd shares edges with 3 Cd, and corners with 6 Sr.", "No moments survive from a start with parallel spins.", "The band gap is indirect, from a point near k = (0.66, −0.33, 0.11) to Γ. The least direct gap lies at Γ. Here k is in the reciprocal axes of the conventional cell."]}, "run_times": {"relaxation_and_ground_state": ["The learned potential PET-MAD, first guess at the structure, which DFT may not use (9 atoms): 14 s on 4 vCPUs (AMD EPYC).", "r²SCAN single point, 2 runs (9 atoms): 11 s (80 k-points, spin-polarised) and 16 s (324 k-points) on 4 vCPUs (Intel Xeon).", "r²SCAN relaxation (9 atoms, 80 k-points, 6 steps): 14 s on 4 vCPUs (Intel Xeon).", "r²SCAN single point with band energies, 3 runs (9 atoms, 80 k-points): from 8 s (bands at 15 k-points) to 15 s (bands at 67 k-points) on 4 vCPUs (Intel Xeon), summing to 33 s.", "Together these used 5.9 vCPU-minutes."]}}